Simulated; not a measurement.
{"formula": "HgN2I2", "space_group": "C2/m", "property": "electric field gradients and quadrupole couplings", "method": {"name": "r²SCAN+rVV10", "program": "dft", "known_error": "These runs use's own PAW data, which differ from the ground state's."}, "notes": ["The gradients are for atoms at rest. Vzz is the tensor's principal value of largest size. A coupling is the size of eQVzz/h, for the isotope's tabulated quadrupole moment Q (Stone, IAEA, INDC(NDS)-0833, 2021).", "Spin–orbit coupling is left out, which can move the gradients at and beside Hg and I. In our tests it moved some heavy elements' by next to nothing, and Bi's in Bi₂Se₃ by over half.", "We haven't compared a gradient at Hg with measurement, so the known error doesn't cover it.", "The remaining notes are on the crystal's structure and ground state.", "The gap in r²SCAN+rVV10 is typically 20 to 30% too narrow, by our tests.", "With spin–orbit coupling a gap in r²SCAN+rVV10 is usually too narrow, so it needn't be nearer the real one than the gap without."], "caution": "The crystal's structure or ground state is in some doubt; see the notes after the results.", "values": {"sites": {"Hg": {"Vzz_1e21_V_per_m2": 10.2, "asymmetry": 0.0, "Vzz_axis": "towards a neighbouring I", "isotope": "201Hg", "quadrupole_coupling_size_MHz": 95.0, "highest_NQR_line_MHz": 47.5}, "N": {"Vzz_1e21_V_per_m2": -11.7, "asymmetry": 0.0, "isotope": "14N", "quadrupole_coupling_size_MHz": 5.78, "highest_NQR_line_MHz": 4.34}, "I": {"Vzz_1e21_V_per_m2": -12.0, "asymmetry": 0.78, "isotope": "127I", "quadrupole_coupling_size_MHz": 199, "highest_NQR_line_MHz": 54.6}}}, "structure": {"cell": {"a": 7.477, "b": 4.232, "c": 9.831, "beta": 90.88}, "sites": [["Hg", "2a", 0, 0, 0], ["N", "4i", -0.071, 0, 0.5126], ["I", "4i", 0.3419, 0, 0.822]], "relaxed_in": "r²SCAN+rVV10", "starting_structure": "a calculated one from the Alexandria database"}, "ground_state": {"method": "r²SCAN+rVV10", "program": "dft", "energy_above_hull_meV_per_atom": 38, "magnetic_order": "none"}, "notes_on_the_results": {"notes": ["The remaining notes are on the crystal's structure and ground state.", "The crystal's relaxation moved far from the starting structure."]}, "run_times": {"this_property": ["r²SCAN+rVV10 single point with electric field gradients (5 atoms, 243 k-points): 27 s on 4 vCPUs (Intel Xeon)."]}}